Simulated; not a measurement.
{"formula": "Pd4CuBi", "space_group": "C2/m", "property": "Bader charges", "method": {"name": "r²SCAN, with Bader's analysis of the density", "program": "our DFT code", "known_error": "In our tests on over 100 crystals, our DFT code's and VASP's mean charges of an element differed by 0.01 e in the median, and by about 0.3 e at most, in perchlorates, where our DFT code's match a calculation with all the electrons."}, "notes": ["A Bader charge is not an oxidation state: in a salt it's usually smaller, and in an alloy it also counts how the atoms share the space.", "Our own script averages the atoms' charges, and gives any maximum of the density on a bond between two like atoms of a non-metal or metalloid to those atoms.", "Electrons between the atoms, as in an electride, count as an atom's unless the density has a maximum there.", "The values leave out spin–orbit coupling."], "values": {"mean_charges_e": {"Pd": -0.22, "Cu": 0.24, "Bi": 0.64}, "mean_basin_volumes_Å3": {"Pd": 16.4, "Cu": 12.3, "Bi": 18.1}}, "structure": {"cell": {"a": 4.789, "b": 8.796, "c": 4.733, "beta": 105.69}, "sites": [["Pd", "4g", 0, 0.3327, 0], ["Pd", "4h", 0, 0.1602, 0.5], ["Cu", "2a", 0, 0, 0], ["Bi", "2d", 0, 0.5, 0.5]], "relaxed_in": "r²SCAN", "starting_structure": "a calculated one from the Alexandria database"}, "ground_state": {"method": "r²SCAN", "program": "our DFT code", "energy_above_hull_meV_per_atom": 56, "magnetic_order": "none"}, "run_times": {"this_property": ["Our DFT code, r²SCAN single point with Bader charges (6 atoms, 972 k-points): 46 s on 4 vCPUs (AMD EPYC)."]}}